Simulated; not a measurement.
{"material": "amorphous Ta₀.₇Ca₀.₃O₂.₀₅ on monolayer WS₂", "family": "amorphous insulators on monolayer channels", "design": {"channel": "WS2", "host": "Ta", "guest": "Ca", "share": 0.3, "nitrogen": 0}, "what": "one periodic stack of amorphous Ta₀.₇Ca₀.₃O₂.₀₅ and monolayer WS₂, with two interfaces", "formula": "Ca11Ta26W12H8O80S24", "method": "A stack is periodic, with one perfect trigonal prismatic sheet of 12 formula units between the two faces of a film of the insulator. The film was melted and quenched alone by the learned potential PET-MAD, with every mass set to 25 u, and four hydrogens on each face, which extra anions balance (two H₂O in an oxide). Restraints kept it within 21 Å, the anions apart, and each hydrogen on an anion near its face. That potential, with D3's dispersion, laid the sheet on the film and set the stack's height. Then r²SCAN+rVV10 relaxed its atoms for up to about eight steps at Γ, and r²SCAN at one other k-point lined up the sheet and the film's middle by the potentials at their atoms. The insulator's edges are medians over 6 cells of the glass alone, which PET-MAD quenched and r²SCAN relaxed. They are from PBE0 with 1/ε∞ of exact exchange, in one snapshot of PET-MAD's zero-point and 300 K vibrations. The sheet is cut from the 2H crystal, as r²SCAN+rVV10 relaxes that. Its edges are the free sheet's in HSE06, each moved as spin–orbit coupling moves r²SCAN's. The code is our DFT code, but for the crystal, the spin–orbit shifts and the glass's ε∞, which are VASP's.", "check_against_measurements": {"summary": "This method failed its check, against 20 barriers for holes by photoemission on MoS₂ and WS₂ of one or more layers. A change of insulator was 1.31 eV off (root mean square), where 0.5 was allowed and predicting no change gives 1.28. The values were 1.0 eV off, and the worst, one each of TiO₂ and ZnO, 2.5 eV. Three changes of channel on silica were 0.95 eV off, against 0.57. Six conduction edges by internal photoemission were from 0.4 eV too low to 1.4 eV too high. These figures are from before hydrogen was tethered to the anions in the melt. The channel's gap, which the barrier for electrons subtracts, is unchecked, as are the density, the permittivity and the bonds.", "properties": {}}, "caveats": ["The barriers rest on the dipoles of the film's faces, which the potential and the assumed amount of hydrogen set, and the standard errors leave that out. The potential feels no long-range field, and nothing keeps a film unpolarised. So a stack's barriers are for the film's middle, between faces whose own can differ by 2 eV. An insulator that is grown on a sheet may meet it quite differently, and its screening of the sheet's gap isn't included.", "A stack has a gap if r²SCAN gives it over 0.3 eV at its one k-point. The others are averaged in, and the mean is unsound if they are the majority.", "By our own rule, a cell is partly crystallised if its cations' strongest Bragg peak is over half a perfect crystal's. Glassy ones have 0.15 to 0.4 of it, and some lie between.", "The hybrid's gaps of these glasses can miss those of real films by about 2 eV either way. Silica's is 9.9 eV against a measured 8.9 (Afanas'ev and Stesmans, 2000).", "The quick quench leaves defects in some films, such as molecules of water, or silicon with under four anions."], "this_stack": {"electron_barrier_ev": 1.081, "hole_barrier_ev": 2.853, "r2scan_gap_at_one_k_point_ev": 2.335}, "mean_of_all_stacks": {"electron_barrier_ev": 1.362, "hole_barrier_ev": 2.572, "percent_with_a_gap": 100.0}, "partly_crystallised": false, "strongest_bragg_peak_of_the_cations": 0.235, "closest_pair_across_without_hydrogen": {"atoms": "S–O", "angstrom": 2.97}, "hydrogens_on_no_anion": 0, "quench_ps": 14.7, "structure_from_learned_potential": {"lattice_angstrom": [[10.97, 0.0, 0.0], [-5.485, 9.5, 0.0], [0.0, 0.0, 25.114]], "sites_fractional": [["W", 0.1692, 0.7048, 0.052], ["S", 0.837, 0.3726, 0.9893], ["S", 0.8363, 0.3732, 0.1139], ["W", 0.3359, 0.0393, 0.0518], ["S", 0.0033, 0.7052, 0.9894], ["S", 0.0024, 0.7064, 0.1133], ["W", 0.1689, 0.205, 0.0514], ["S", 0.8367, 0.8726, 0.9887], ["S", 0.8351, 0.8732, 0.1124], ["W", 0.335, 0.5381, 0.0518], ["S", 0.0026, 0.2054, 0.9896], ["S", 0.0023, 0.2048, 0.1137], ["W", 0.5039, 0.8731, 0.0514], ["S", 0.1689, 0.5389, 0.9901], ["S", 0.1689, 0.5386, 0.1143], ["W", 0.503, 0.3728, 0.0517], ["S", 0.17, 0.039, 0.9893], ["S", 0.1686, 0.0388, 0.1137], ["W", 0.6699, 0.7056, 0.0509], ["S", 0.3357, 0.372, 0.9895], ["S", 0.3358, 0.3719, 0.1138], ["W", 0.8356, 0.0394, 0.0511], ["S", 0.5024, 0.7056, 0.9901], ["S", 0.5028, 0.7054, 0.1134], ["W", 0.6696, 0.2064, 0.0515], ["S", 0.3358, 0.8718, 0.9897], ["S", 0.3378, 0.8724, 0.1131], ["W", 0.8357, 0.5387, 0.0516], ["S", 0.5022, 0.2056, 0.9896], ["S", 0.5026, 0.2061, 0.114], ["W", 0.0032, 0.8727, 0.0512], ["S", 0.6695, 0.5383, 0.989], ["S", 0.6699, 0.541, 0.1133], ["W", 0.0024, 0.3718, 0.0518], ["S", 0.6693, 0.0396, 0.9891], ["S", 0.6696, 0.0401, 0.1135], ["O", 0.7456, 0.8647, 0.3275], ["Ca", 0.7164, 0.9148, 0.747], ["O", 0.8529, 0.3251, 0.6444], ["O", 0.0744, 0.9449, 0.583], ["Ta", 0.225, 0.6269, 0.3249], ["O", 0.7034, 0.3699, 0.7169], ["O", 0.0946, 0.3951, 0.5805], ["O", 0.2703, 0.0609, 0.6685], ["O", 0.2909, 0.4969, 0.3393], ["Ta", 0.0591, 0.6206, 0.765], ["O", 0.9837, 0.9544, 0.4065], ["O", 0.3505, 0.1827, 0.3976], ["Ca", 0.5195, 0.3797, 0.767], ["O", 0.7057, 0.752, 0.4332], ["O", 0.4682, 0.4711, 0.413], ["Ta", 0.657, 0.3509, 0.5467], ["O", 0.263, 0.2391, 0.5951], ["O", 0.2178, 0.8868, 0.4219], ["Ca", 0.0219, 0.1403, 0.5879], ["O", 0.8043, 0.992, 0.6302], ["O", 0.897, 0.8172, 0.2179], ["O", 0.2872, 0.0748, 0.5104], ["O", 0.1036, 0.3676, 0.8847], ["O", 0.2917, 0.4316, 0.6681], ["Ta", 0.675, 0.8112, 0.6098], ["O", 0.1252, 0.5976, 0.4036], ["Ca", 0.6397, 0.0933, 0.6391], ["O", 0.3635, 0.6411, 0.4825], ["Ta", 0.9652, 0.0494, 0.3281], ["O", 0.4424, 0.9476, 0.6937], ["O", 0.1656, 0.2951, 0.4276], ["O", 0.9339, 0.4261, 0.7854], ["O", 0.674, 0.8123, 0.8318], ["O", 0.9509, 0.5905, 0.7], ["O", 0.5293, 0.1421, 0.2772], ["O", 0.4768, 0.6089, 0.5849], ["O", 0.6899, 0.3771, 0.3573], ["O", 0.7458, 0.1274, 0.7285], ["O", 0.9589, 0.7822, 0.4942], ["O", 0.0579, 0.2573, 0.7822], ["O", 0.5116, 0.0816, 0.3873], ["Ta", 0.9754, 0.1957, 0.4435], ["O", 0.6868, 0.4376, 0.2229], ["Ta", 0.3148, 0.355, 0.3703], ["O", 0.9679, 0.6045, 0.2327], ["O", 0.4325, 0.9216, 0.4762], ["Ta", 0.2956, 0.0762, 0.5912], ["O", 0.7243, 0.6217, 0.7414], ["Ta", 0.8429, 0.3171, 0.7228], ["O", 0.3884, 0.4916, 0.7754], ["O", 0.008, 0.6203, 0.5942], ["Ca", 0.3442, 0.7207, 0.5667], ["O", 0.6226, 0.8755, 0.2195], ["O", 0.0204, 0.9046, 0.3117], ["O", 0.7299, 0.2063, 0.5538], ["O", 0.2667, 0.8826, 0.585], ["Ca", 0.825, 0.7287, 0.8219], ["Ta", 0.3689, 0.7518, 0.7078], ["O", 0.5093, 0.4007, 0.5495], ["O", 0.3233, 0.7196, 0.2671], ["O", 0.1334, 0.7664, 0.32], ["Ca", 0.5357, 0.5816, 0.491], ["O", 0.3853, 0.7716, 0.3775], ["O", 0.8928, 0.6637, 0.3871], ["Ta", 0.0539, 0.8259, 0.3767], ["Ta", 0.505, 0.6453, 0.8264], ["O", 0.9327, 0.323, 0.4652], ["Ta", 0.3791, 0.0707, 0.4472], ["O", 0.5373, 0.7846, 0.6647], ["Ta", 0.4162, 0.4283, 0.6149], ["O", 0.8822, 0.1312, 0.3755], ["Ta", 0.0973, 0.1, 0.7936], ["O", 0.2089, 0.891, 0.2129], ["O", 0.7401, 0.4604, 0.6076], ["O", 0.3708, 0.6221, 0.8796], ["O", 0.7344, 0.8039, 0.537], ["O", 0.4915, 0.1645, 0.5945], ["O", 0.5719, 0.917, 0.5679], ["O", 0.7582, 0.4668, 0.4936], ["O", 0.2292, 0.8018, 0.7415], ["O", 0.4382, 0.3425, 0.3179], ["Ca", 0.6202, 0.9407, 0.3788], ["O", 0.2513, 0.2329, 0.744], ["Ta", 0.0787, 0.7833, 0.5535], ["O", 0.4815, 0.7612, 0.7658], ["Ta", 0.2122, 0.3902, 0.7388], ["Ta", 0.2831, 0.724, 0.4435], ["O", 0.9055, 0.0472, 0.2598], ["O", 0.1138, 0.1297, 0.8677], ["O", 0.0105, 0.6945, 0.8183], ["Ca", 0.6613, 0.59, 0.3577], ["O", 0.5396, 0.4422, 0.6677], ["Ta", 0.8556, 0.8687, 0.4753], ["O", 0.7296, 0.0193, 0.4626], ["Ta", 0.0434, 0.4785, 0.6289], ["Ca", 0.4364, 0.9302, 0.2284], ["O", 0.2173, 0.5784, 0.7584], ["Ta", 0.7483, 0.84, 0.2516], ["Ta", 0.5201, 0.2265, 0.3384], ["O", 0.1891, 0.992, 0.7871], ["O", 0.0487, 0.3846, 0.6975], ["O", 0.0436, 0.4835, 0.3029], ["O", 0.6488, 0.6367, 0.2685], ["Ta", 0.0449, 0.789, 0.2479], ["Ta", 0.6186, 0.0474, 0.5106], ["O", 0.1672, 0.7166, 0.5059], ["O", 0.1456, 0.1958, 0.3299], ["O", 0.7602, 0.7135, 0.6393], ["Ca", 0.8761, 0.4594, 0.4167], ["O", 0.9247, 0.9511, 0.775], ["O", 0.5919, 0.5414, 0.8407], ["O", 0.9652, 0.0716, 0.501], ["O", 0.5577, 0.1854, 0.4861], ["O", 0.4718, 0.1563, 0.7649], ["O", 0.2335, 0.6399, 0.6508], ["Ta", 0.7546, 0.5543, 0.6782], ["Ta", 0.322, 0.0155, 0.733], ["H", 0.6501, 0.3427, 0.2361], ["H", 0.6486, 0.5598, 0.2478], ["H", 0.0002, 0.5081, 0.273], ["H", 0.7904, 0.4868, 0.2258], ["H", 0.1916, 0.4566, 0.8829], ["H", 0.3947, 0.6652, 0.9145], ["H", 0.0564, 0.3582, 0.8512], ["H", 0.1118, 0.2136, 0.8813]]}, "structure_after_r2scan": {"lattice_angstrom": [[10.97, 0.0, 0.0], [-5.485, 9.5, 0.0], [0.0, 0.0, 25.114]], "sites_fractional": [["W", 0.179, 0.7514, 0.0517], ["S", 0.8457, 0.4193, 0.9893], ["S", 0.8455, 0.4185, 0.1143], ["W", 0.3456, 0.0862, 0.0519], ["S", 0.0123, 0.7522, 0.9894], ["S", 0.0125, 0.752, 0.1138], ["W", 0.1787, 0.2515, 0.0522], ["S", 0.8463, 0.9193, 0.989], ["S", 0.8453, 0.92, 0.1138], ["W", 0.3446, 0.5846, 0.0518], ["S", 0.0128, 0.2528, 0.9893], ["S", 0.0118, 0.252, 0.1145], ["W", 0.5133, 0.9197, 0.0511], ["S", 0.1781, 0.5847, 0.9891], ["S", 0.1787, 0.5852, 0.1146], ["W", 0.5126, 0.4193, 0.0521], ["S", 0.1793, 0.0857, 0.9895], ["S", 0.1788, 0.0852, 0.1149], ["W", 0.6798, 0.7523, 0.0516], ["S", 0.3454, 0.4178, 0.9896], ["S", 0.3455, 0.419, 0.1146], ["W", 0.8456, 0.086, 0.0515], ["S", 0.5126, 0.7522, 0.9899], ["S", 0.5116, 0.7515, 0.1135], ["W", 0.6789, 0.2525, 0.0517], ["S", 0.3452, 0.9191, 0.9892], ["S", 0.3478, 0.9191, 0.1133], ["W", 0.8454, 0.5854, 0.052], ["S", 0.512, 0.2527, 0.9894], ["S", 0.5124, 0.2523, 0.1144], ["W", 0.0126, 0.9194, 0.0519], ["S", 0.6792, 0.5853, 0.9892], ["S", 0.6793, 0.5867, 0.1145], ["W", 0.0121, 0.4189, 0.0519], ["S", 0.6796, 0.0867, 0.9888], ["S", 0.6787, 0.0858, 0.1142], ["O", 0.7401, 0.8571, 0.3295], ["Ca", 0.7186, 0.8974, 0.7469], ["O", 0.8656, 0.2964, 0.6458], ["O", 0.0742, 0.9359, 0.5855], ["Ta", 0.2128, 0.6108, 0.3248], ["O", 0.7135, 0.3478, 0.715], ["O", 0.1056, 0.3945, 0.5818], ["O", 0.2764, 0.068, 0.6698], ["O", 0.2774, 0.4785, 0.3388], ["Ta", 0.0596, 0.6012, 0.763], ["O", 0.9771, 0.9425, 0.408], ["O", 0.3547, 0.1758, 0.3997], ["Ca", 0.5164, 0.3631, 0.7694], ["O", 0.6998, 0.7372, 0.434], ["O", 0.462, 0.4617, 0.4134], ["Ta", 0.6595, 0.3345, 0.547], ["O", 0.2654, 0.227, 0.5892], ["O", 0.2165, 0.875, 0.42], ["Ca", 0.0233, 0.1338, 0.5895], ["O", 0.8044, 0.9733, 0.6295], ["O", 0.8824, 0.8045, 0.2182], ["O", 0.2843, 0.0482, 0.5109], ["O", 0.1351, 0.3822, 0.852], ["O", 0.2765, 0.3855, 0.6714], ["Ta", 0.6748, 0.7912, 0.6121], ["O", 0.1184, 0.5806, 0.4061], ["Ca", 0.6412, 0.0794, 0.6397], ["O", 0.3591, 0.6279, 0.4829], ["Ta", 0.9604, 0.0378, 0.3292], ["O", 0.4367, 0.9317, 0.6891], ["O", 0.1646, 0.28, 0.4291], ["O", 0.9316, 0.4076, 0.7867], ["O", 0.6769, 0.7904, 0.8296], ["O", 0.954, 0.5813, 0.6976], ["O", 0.5185, 0.1289, 0.2765], ["O", 0.4691, 0.5916, 0.5879], ["O", 0.6878, 0.3654, 0.3566], ["O", 0.7341, 0.1013, 0.728], ["O", 0.9565, 0.7717, 0.4951], ["O", 0.0253, 0.204, 0.755], ["O", 0.512, 0.0712, 0.386], ["Ta", 0.9739, 0.1783, 0.4449], ["O", 0.6746, 0.4339, 0.2231], ["Ta", 0.3105, 0.343, 0.3707], ["O", 0.9563, 0.5916, 0.2346], ["O", 0.44, 0.9091, 0.4707], ["Ta", 0.2979, 0.0645, 0.5928], ["O", 0.7229, 0.5936, 0.7422], ["Ta", 0.8514, 0.2902, 0.7246], ["O", 0.4137, 0.5085, 0.7614], ["O", 0.0142, 0.6146, 0.5935], ["Ca", 0.3376, 0.7047, 0.5679], ["O", 0.6133, 0.8707, 0.2239], ["O", 0.9989, 0.8802, 0.3133], ["O", 0.7297, 0.1879, 0.5539], ["O", 0.2658, 0.8712, 0.5891], ["Ca", 0.8217, 0.7014, 0.8223], ["Ta", 0.3743, 0.7423, 0.7102], ["O", 0.5185, 0.3943, 0.5515], ["O", 0.3005, 0.6939, 0.2646], ["O", 0.1236, 0.7533, 0.3207], ["Ca", 0.5293, 0.5686, 0.492], ["O", 0.3745, 0.7548, 0.3749], ["O", 0.8879, 0.648, 0.3907], ["Ta", 0.0457, 0.8113, 0.3782], ["Ta", 0.5041, 0.6318, 0.8238], ["O", 0.9332, 0.3063, 0.467], ["Ta", 0.3782, 0.0558, 0.447], ["O", 0.5434, 0.7695, 0.6685], ["Ta", 0.4139, 0.4103, 0.615], ["O", 0.8821, 0.1237, 0.3763], ["Ta", 0.0801, 0.0791, 0.7915], ["O", 0.1989, 0.881, 0.2159], ["O", 0.75, 0.4387, 0.6077], ["O", 0.3798, 0.6185, 0.8794], ["O", 0.7273, 0.7825, 0.5379], ["O", 0.493, 0.1529, 0.5943], ["O", 0.5667, 0.8988, 0.5681], ["O", 0.7634, 0.446, 0.4933], ["O", 0.2281, 0.7863, 0.7399], ["O", 0.4362, 0.334, 0.3188], ["Ca", 0.6119, 0.9236, 0.3812], ["O", 0.2663, 0.2476, 0.7679], ["Ta", 0.0802, 0.7784, 0.5543], ["O", 0.4831, 0.7718, 0.7705], ["Ta", 0.2168, 0.384, 0.7412], ["Ta", 0.2782, 0.7095, 0.4435], ["O", 0.9011, 0.0379, 0.2613], ["O", 0.0673, 0.0997, 0.8652], ["O", 0.0135, 0.6757, 0.8163], ["Ca", 0.6572, 0.5769, 0.359], ["O", 0.5381, 0.4187, 0.6661], ["Ta", 0.849, 0.8547, 0.4769], ["O", 0.7328, 0.0008, 0.464], ["Ta", 0.0447, 0.4714, 0.63], ["Ca", 0.4208, 0.9135, 0.2297], ["O", 0.2247, 0.5694, 0.7646], ["Ta", 0.7393, 0.8315, 0.2535], ["Ta", 0.5171, 0.2155, 0.338], ["O", 0.1818, 0.9808, 0.7813], ["O", 0.0604, 0.4071, 0.7018], ["O", 0.0243, 0.4666, 0.3087], ["O", 0.6372, 0.6286, 0.2717], ["Ta", 0.0315, 0.7757, 0.2483], ["Ta", 0.6181, 0.0289, 0.5112], ["O", 0.1761, 0.7193, 0.5058], ["O", 0.1458, 0.1744, 0.3316], ["O", 0.7563, 0.6904, 0.6397], ["Ca", 0.8738, 0.4395, 0.4155], ["O", 0.9189, 0.9162, 0.7723], ["O", 0.5807, 0.5191, 0.8401], ["O", 0.9638, 0.0562, 0.5037], ["O", 0.5557, 0.1672, 0.4871], ["O", 0.4703, 0.1375, 0.7639], ["O", 0.2391, 0.6243, 0.6522], ["Ta", 0.7537, 0.5283, 0.6792], ["Ta", 0.3211, 0.0001, 0.7315], ["H", 0.6349, 0.3348, 0.2311], ["H", 0.6357, 0.5529, 0.2495], ["H", 0.9821, 0.4864, 0.2773], ["H", 0.7783, 0.4787, 0.2278], ["H", 0.2032, 0.4712, 0.8698], ["H", 0.4137, 0.6704, 0.9128], ["H", 0.0527, 0.3927, 0.8437], ["H", 0.0918, 0.1944, 0.8776]]}, "definitions": "The barrier for holes is the channel's valence edge less the insulator's, and that for electrons is the insulator's conduction edge less the channel's. By our own rule, the glass's valence edge passes over one filled level for every 20 anions, which in oxides usually puts it 0.2 to 0.7 eV under the highest, and with nitrogen can put it further. Its conduction edge passes over up to as many empty levels that are spread over fewer than ten atoms.", "run_times": ["r²SCAN and HSE06 on the channel in our DFT code, 2 runs (3 to 12 atoms): 22 to 28 s each on 16 vCPUs (AMD EPYC, Intel Xeon).", "melt, quench and vibrations of the glass with PET-MAD, 6 runs (104 atoms): 1,608 to 1,800 s each on 4 vCPUs (AMD EPYC).", "r²SCAN relaxation of the glass in our DFT code, 6 runs (104 atoms): 127 to 1,175 s each on 16 vCPUs (AMD EPYC, Intel Xeon).", "levels of the glass in our DFT code, once with HSE06 and twice with dielectric-dependent PBE0, 6 runs (104 atoms): 307 to 960 s each on 16 vCPUs (AMD EPYC, Intel Xeon).", "melt and quench of the film with PET-MAD, 16 runs (125 atoms): 1,939 to 2,838 s each on 4 vCPUs (AMD EPYC).", "relaxation of the sheet on the film with PET-MAD and D3, 16 runs (161 atoms): 454 to 661 s each on 4 vCPUs (AMD EPYC).", "r²SCAN+rVV10 relaxation of the stack in our DFT code, 16 runs (161 atoms): 71 to 257 s each on 16 vCPUs (AMD EPYC, Intel Xeon)."]}